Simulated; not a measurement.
{"formula": "Ba2RhCu", "space_group": "R3m", "property": "Bader charges", "method": {"name": "r²SCAN+rVV10, with Bader's analysis of the density", "program": "our DFT code", "known_error": "In our tests on over 100 crystals, our DFT code's and VASP's mean charges of an element differed by 0.01 e in the median, and by about 0.3 e at most, in perchlorates, where our DFT code's match a calculation with all the electrons."}, "notes": ["A Bader charge is not an oxidation state: in a salt it's usually smaller, and in an alloy it also counts how the atoms share the space.", "Our own script averages the atoms' charges, and gives any maximum of the density on a bond between two like atoms of a non-metal or metalloid to those atoms.", "Electrons between the atoms, as in an electride, count as an atom's unless the density has a maximum there."], "values": {"mean_charges_e": {"Ba": 0.81, "Rh": -1.16, "Cu": -0.45}, "mean_basin_volumes_Å3": {"Ba": 45.2, "Rh": 28.0, "Cu": 19.7}}, "structure": {"cell": {"a": 4.368, "c": 25.065}, "sites": [["Ba", "3a", 0, 0, 0], ["Ba", "3a", 0, 0, 0.1619], ["Rh", "3a", 0, 0, 0.4142], ["Cu", "3a", 0, 0, 0.7477]], "relaxed_in": "r²SCAN+rVV10", "starting_structure": "a calculated one from the Alexandria database"}, "ground_state": {"method": "r²SCAN+rVV10", "program": "our DFT code", "energy_above_hull_meV_per_atom": 0, "magnetic_order": "none"}, "run_times": {"this_property": ["Our DFT code, r²SCAN+rVV10 single point with Bader charges (4 atoms, 1,728 k-points): 46 s on 4 vCPUs (AMD EPYC)."]}}